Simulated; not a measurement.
{"material": "amorphous Al₇₄Hf₁₆Lu₁₀ oxide", "nominal_atomic_percent": {"Al": 28.68, "Hf": 6.2, "Lu": 3.88, "O": 61.24}, "how_its_cells_were_made": "The learned potential PET-MAD-S 1.6 cooled 6 melts of about 99 atoms (starting temperature 3100 to 3400 K) at 69 to 76 K/ps, with its pressure corrected to DFT's, to 45% of their starting temperature, and then to 300 K in a few ps. VASP, in r²SCAN+rVV10 without spin, then relaxed each glass's atoms and volume at 0 K. Springs kept the hot anions from pairing. So fast a quench leaves more disorder than a real glass has, and the composition may really crystallise or unmix.", "cell": "Number 3 of 6. One cell's values scatter about the glass's.", "atoms_in_the_cell": {"Al": 28, "Hf": 6, "Lu": 4, "O": 60}, "structure": {"method": "A learned potential's quench, last relaxed in r²SCAN+rVV10 by our DFT code.", "cubic_cell_side_angstrom": 10.409, "positions_angstrom": {"Al": [[7.57, 3.63, 6.81], [2.18, 6.64, 6.25], [10.14, 6.13, 10.02], [0.71, 4.2, 1.33], [7.36, 2.81, 9.71], [4.0, 9.45, 9.52], [5.04, 2.98, 8.36], [9.37, 8.93, 8.56], [3.12, 5.71, 3.09], [0.66, 7.04, 1.88], [6.72, 0.05, 8.33], [0.51, 1.23, 3.19], [1.74, 7.78, 9.08], [2.61, 3.08, 3.57], [4.6, 6.38, 5.13], [5.74, 3.75, 4.48], [0.95, 9.8, 6.09], [3.18, 0.7, 1.51], [1.64, 0.3, 8.91], [5.45, 7.88, 7.24], [2.22, 2.38, 6.74], [8.19, 8.74, 6.18], [6.63, 8.59, 4.01], [7.48, 7.62, 1.29], [9.51, 6.41, 7.11], [0.22, 3.31, 8.95], [9.11, 9.42, 2.81], [1.64, 8.79, 3.65]], "Hf": [[7.86, 5.88, 4.52], [6.26, 0.45, 1.75], [7.22, 5.92, 9.4], [9.58, 0.98, 0.04], [10.31, 3.82, 5.57], [3.87, 5.91, 9.58]], "Lu": [[7.99, 1.21, 5.2], [8.4, 3.11, 2.52], [5.2, 3.94, 1.45], [4.25, 8.06, 1.8]], "O": [[9.76, 9.53, 6.82], [2.77, 9.6, 2.41], [8.17, 9.53, 4.34], [1.69, 8.27, 5.45], [7.24, 10.27, 6.67], [9.12, 5.35, 8.73], [6.41, 7.97, 5.65], [0.08, 7.45, 8.35], [1.78, 2.84, 5.07], [8.44, 5.06, 6.35], [10.19, 2.75, 1.41], [4.67, 6.74, 3.44], [4.48, 3.96, 9.71], [4.67, 1.75, 1.6], [3.77, 5.58, 1.29], [8.61, 7.1, 0.06], [5.51, 9.48, 3.1], [3.5, 7.82, 10.14], [5.12, 9.7, 0.53], [8.97, 2.62, 6.51], [9.74, 2.17, 4.09], [4.24, 3.66, 3.57], [6.67, 3.94, 8.26], [10.39, 8.27, 2.88], [6.1, 6.87, 0.53], [2.49, 6.35, 8.19], [9.95, 0.34, 2.02], [5.94, 5.28, 5.38], [3.84, 2.68, 7.2], [2.97, 0.41, 10.17], [0.2, 9.8, 9.57], [1.03, 7.26, 0.21], [2.49, 9.19, 8.38], [2.11, 1.73, 2.55], [4.0, 7.4, 6.39], [7.08, 1.55, 3.29], [7.11, 4.27, 0.32], [8.19, 10.17, 9.26], [10.1, 5.62, 1.53], [2.16, 7.18, 2.8], [1.64, 0.73, 7.07], [9.01, 2.62, 9.23], [7.43, 7.28, 3.06], [8.97, 7.27, 5.49], [0.94, 3.4, 7.38], [5.49, 6.46, 8.39], [7.63, 1.71, 0.75], [6.51, 2.76, 5.69], [8.02, 7.77, 7.83], [0.89, 4.57, 10.01], [1.88, 4.4, 2.66], [5.33, 9.32, 8.28], [6.72, 4.34, 3.12], [6.12, 1.64, 8.91], [9.28, 4.67, 3.95], [0.57, 5.72, 6.24], [2.98, 5.61, 4.95], [7.82, 9.33, 1.59], [0.88, 10.33, 4.36], [0.88, 1.78, 9.57]]}}, "density": {"method": "The volume that VASP's r²SCAN+rVV10 gave after the learned potential's quench.", "known_error": "It was 4% from the measured density (root mean square) in 45 oxide glasses and dense films.", "g_per_cm3": 5.13}, "thermal_conductivity": {"method": "Calculated by the harmonic theory of Allen and Feldman, in r²SCAN+rVV10 without spin, by our plane-wave PAW DFT code. That relaxed the cell's atoms again at its volume, to 0.003 eV/Å, and found its force constants by perturbation theory, at 500 eV and Γ. They were interpolated to 4×4×4 wavevectors, with the long-ranged forces of the Born charges. A mode's diffusivity sums its couplings to the others by the heat flux, and we gave that sum's delta function a Gaussian's standard deviation of 1.5 meV, which is four spacings of the lower half of the modes. The modes have Bose–Einstein statistics, and the structure is frozen at every temperature. Anharmonicity, the long free paths of sound waves, any electrons' heat and a film's interfaces are left out.", "known_error": "It usually reads low, and it failed its check on films. For about 55 bulk oxide glasses at room temperature, it gave a median 0.8 of the measured value, and 0.65 to 1.1 for eight in ten. About a quarter of those were measured as diffusivities, which we multiplied by our own heat capacities. For 19 oxide and nitride films the median was 0.8 too, but that range was 0.5 to 1.6, and it predicted the changes between one laboratory's films no better than assuming none. In–Zn and In–Ga–Zn oxides read 0.45 to 0.75, and no oxide of Hf or Zr could be checked. Other temperatures are nearly unchecked, and the cold values can be much lower still, as Si₃N₄'s was at 100 K.", "at_300_k_w_per_m_k": 1.03, "along_x_y_and_z_at_300_k_w_per_m_k": [1.05, 0.992, 1.06], "by_temperature_w_per_m_k": {"100 K": 0.391, "150 K": 0.613, "200 K": 0.794, "250 K": 0.931, "300 K": 1.03, "400 K": 1.16, "500 K": 1.24, "600 K": 1.29}}, "dielectric_response": {"method": "Perturbation theory in r²SCAN+rVV10 by our DFT code, on a shifted 2×2×2 mesh, with the ions' part from the harmonic modes at Γ. One soft mode can dominate that part in a cell.", "known_error": "These weren't themselves checked against measurements. In 356 oxide cells both constants were a median 2% above those of a method in VASP, whose static constant erred by about 25% against measured oxides. That one was 1.6 to 1.8 times too high for five of nine films with much La or Zr, and only 0.4 to 0.6 of the four highest measured constants, those of Nb₂O₅, SrTa₂O₆, LaLuO₃ and a bismuth borate.", "electronic_dielectric_constant": 3.16, "static_dielectric_constant": 11.1, "mean_born_charges_e": {"Al": 2.81, "Hf": 4.5, "Lu": 3.47, "O": -1.99}}, "run_times": ["r²SCAN+rVV10 relaxation, perturbation theory with a field and Allen–Feldman sums in our DFT code (98 atoms): 368 s on 16 vCPUs (AMD EPYC)."]}